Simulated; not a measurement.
{"formula": "Mn2BrF3", "space_group": "P-3m1", "property": "refractive index and optical absorption", "method": {"name": "r²SCAN+U+rVV10 by independent particles, moved to HSE06's gap, without excitons, local fields, phonons or spin–orbit coupling", "program": "dft", "known_error": "We have no test on magnets, and in our tests on 54 other crystals with direct gaps over 1.2 eV, it missed the refractive index measured below the gap by 3% on average."}, "notes": ["In a magnet one shift for all transitions is crude, and those within an ion's own shell, which colour many such crystals, are missing. Local fields would lower the index and the absorption most for light polarised perpendicular to its layers. In our tests on four layered semiconductors, that index less the one within the layers was 0.2 to 0.6 too high, so a large birefringence may be half the real one, and a small one many times too small or of the wrong sign.", "The onsets share the error of HSE06's gap. We have no test on such salts of divalent manganese, and in our tests on ten ionic halides without moments, to which it gave 4 to 6 eV, HSE06 was 1.1 to 2.6 eV narrower than the measured band gap.", "The remaining notes are on the crystal's structure and ground state.", "In our tests on five chlorides and bromides, the gap in r²SCAN with a U was up to 1.5 eV too narrow. We have tested no fluoride, whose gap may be several eV too narrow.", "r²SCAN+U+rVV10 can choose the wrong magnetic order, or give one to a crystal that really has none."], "caution": "The crystal's structure or ground state is in some doubt; see the notes after the results.", "structure": {"cell": {"a": 6.771, "c": 5.404}, "sites": [["Mn", "1a", 0, 0, 0], ["Mn", "3e", 0.5, 0, 0], ["Br", "2d", "1/3", "2/3", 0.3348], ["F", "6i", 0.169, 0.831, 0.8392]], "relaxed_in": "r²SCAN+U+rVV10 (U = 1.7 eV on Mn)", "starting_structure": "a calculated one from the Alexandria database"}, "values": {"refractive_index_at_long_wavelengths": 1.62, "electronic_permittivity": 2.64, "refractive_index_at_589_nm": 1.64, "birefringence_at_long_wavelengths": 0.001, "birefringence_at_589_nm": 0.0, "abbe_number": 45, "onset_of_direct_absorption_at_1_per_μm_eV": 5.29, "onset_above_band_gap_eV": 0.98, "onset_of_direct_absorption_at_10_per_μm_eV": 6.67, "direct_absorption_at_589_nm_per_μm": 0, "efficiency_of_an_ideal_solar_cell_0.5_μm_thick_by_direct_absorption_percent": 0.0}, "ground_state": {"method": "r²SCAN+U+rVV10", "program": "dft", "energy_above_hull_meV_per_atom": 92, "magnetic_order": "ferromagnetic", "kind_of_order_is_decided_in_this_method": false}, "notes_on_the_results": {"notes": ["Every transition is moved up by 1.01 eV, which makes the least direct gap 4.38 eV, as in HSE06. The band gap in HSE06 is 4.31 eV, and without phonons nothing is absorbed between the two.", "The transition across r²SCAN+U+rVV10's least direct gap, at Γ, is forbidden or nearly so: its Kane energy 2|p|²/m is under 0.01 eV. The first transition at that point whose mean Kane energy is 1 eV or more lies 1.71 eV higher.", "Direct absorption that is under 1 per μm, but can still matter in a thick piece, begins at the least direct gap of 4.38 eV.", "Some polarisation reaches 1 per μm at 5.25 eV, and at 5.42 eV all of them do, a spread of 0.16 eV. By axis, it is first reached at 5.25 eV across c and 5.42 eV along c.", "Up to 11 eV, the mean ε₂, smoothed by 0.1 eV, has a peak of 3.7 at 8.2 eV.", "The remaining notes are on the crystal's structure and ground state.", "The magnetic order is undecided, since the lowest states are too close to rank with confidence.", "The gap depends on the order: in r²SCAN+U+rVV10 and on the same k-points, another state, with opposed spins and no net moment, has a gap that is 0.35 eV wider."]}, "run_times": {"this_property": ["HSE06 single point with band energies (12 atoms, 36 k-points, bands at 2 k-points, spin-polarised): 18 s on 16 vCPUs (AMD EPYC).", "r²SCAN+U+rVV10 single point with independent-particle optics (12 atoms, 288 k-points, 131 bands, k·p interpolation between the k-points, spin-polarised): 30 s on 16 vCPUs (AMD EPYC).", "r²SCAN+U+rVV10 single point with independent-particle optics (12 atoms, 288 k-points, 1 k-point for the optics, 42 empty bands, spin-polarised): 44 s on 16 vCPUs (Intel Xeon).", "Together these used 25 vCPU-minutes."]}}